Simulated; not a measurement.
{"formula": "CrNiPt2", "space_group": "I4/mmm", "property": "orbital make-up of the electronic states", "method": {"name": "r²SCAN, with Löwdin's projections of the states", "program": "our DFT code", "known_error": "In our tests on 61 crystals, our DFT code and VASP agreed within 0.05 eV on a centre and 1 point on a share nine times in ten, but another choice of orbitals often changes a share by 10 to 60% of itself, and typically moves a centre by 0.1 eV, or by 0.3 for an early metal's d and 0.7 for a metal's p."}, "notes": ["Our DFT code projects the states on free atoms' orbitals, made orthogonal by Löwdin's method, and our own script averages over energy, so counts and shares are approximate.", "A shell's centre is the mean energy of the middle 80% of its filled states, over all its element's atoms, and its marks are the means around their 10% and 90% points. Its count includes its share of the bonds, so a formally empty shell has one too.", "Energies are from the Fermi level, and states are counted down to −12 eV, or −17 for Cr 3d. A shell may have gaps between its marks, so its centre is a mean and needn't be a level. Weight in a distant band can pull a mark far out, and the centre too.", "Densities of states are of both spins, and are converged to about 5%, except beside narrow peaks and in dips. Those at the Fermi level are averaged over about 0.1 eV, so beside a steep edge they take in its tail.", "The rest of the states lies in shells that aren't named, such as most elements' outer s, or in no orbital, as between the atoms. Most metals' empty p shells aren't projected on, so their neighbours' counts and shares take in part of that weight.", "These states are calculated without spin–orbit coupling, which would split Pt 5d.", "The remaining notes are on the crystal's structure and ground state.", "r²SCAN puts the magnetic metals Cr, Fe and Co too low in energy beside many of their compounds, so one that has been made can seem unstable, most of all where that element is among its competing phases.", "r²SCAN can give a metal moments that are too large, or that the real one lacks, and can choose the wrong order."], "structure": {"cell": {"a": 3.848, "c": 7.393}, "sites": [["Cr", "2a", 0, 0, 0], ["Ni", "2b", 0, 0, 0.5], ["Pt", "4d", 0, 0.5, 0.25]], "relaxed_in": "r²SCAN", "starting_structure": "a calculated one from the Alexandria database"}, "values": {"filled_shells": {"Cr 3d": {"electrons_per_atom": 4.9, "centre_eV": -2.26, "lower_mark_eV": -5.3, "upper_mark_eV": -0.5}, "Ni 3d": {"electrons_per_atom": 8.8, "centre_eV": -1.89, "lower_mark_eV": -4.2, "upper_mark_eV": -0.6}, "Pt 5d": {"electrons_per_atom": 9.0, "centre_eV": -3.89, "lower_mark_eV": -6.0, "upper_mark_eV": -1.3}}, "states_at_the_fermi_level_per_eV_per_atom": 0.94, "mean_states_per_eV_per_atom_in_ranges_from_the_fermi_level": {"−1.5 to 0 eV": 1.38, "−0.3 to 0 eV": 0.87, "0 to 0.3 eV": 0.94, "0 to 1.5 eV": 0.6}, "shares_at_the_fermi_level_percent": {"Ni 3d": 35, "Pt 5d": 30, "Cr 3d": 26, "the rest": 9}, "states_at_the_fermi_level_per_eV_per_atom_of_its_element": {"Cr 3d": 0.95, "Ni 3d": 1.32, "Pt 5d": 0.56}}, "ground_state": {"method": "r²SCAN", "program": "our DFT code", "energy_above_hull_meV_per_atom": 15, "magnetic_order": "antiferromagnetic"}, "notes_on_the_results": {"notes": ["Within 1.5 eV of the Fermi level the density of states, per eV and atom and averaged over about 0.1 eV, is highest (1.96) at −1.30 eV. Within 1.5 eV of the Fermi level it is lowest (0.39) at +0.95 eV."]}, "run_times": {"this_property": ["Our DFT code, r²SCAN single point with density of states (8 atoms, 448 k-points, 2,700-point k-mesh for the density of states, spin-polarised): 39 s on 16 vCPUs (AMD EPYC)."]}}